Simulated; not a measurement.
{"formula": "Li2TlHgF8", "space_group": "I-4m2", "property": "altermagnetism and spin splitting", "method": {"name": "r²SCAN", "program": "dft", "known_error": "Its classing of a given order agreed with a second analysis for all 137 antiferromagnets in our tests, so it is as sure as the calculated order and structure."}, "notes": ["These values belong to the calculated collinear order, which may well not be the real one, and another order would have others.", "In the calculated order, spins are opposed in half of the Hg–Hg pairs at 5.91 Å and in all at 6.76 Å. The real crystal's pattern can be another.", "The values leave out spin–orbit coupling.", "The remaining notes are on the crystal's structure and ground state.", "r²SCAN can choose the wrong magnetic order, or give one to a crystal that really has none."], "structure": {"cell": {"a": 6.756, "c": 6.965}, "sites": [["Li", "2a", 0, 0, 0], ["Li", "2c", 0, 0.5, 0.25], ["Tl", "2b", 0, 0, 0.5], ["Hg", "2d", 0, 0.5, 0.75], ["F", "8i", 0.1913, 0, 0.2002], ["F", "8i", 0.308, 0, 0.564]], "relaxed_in": "r²SCAN", "starting_structure": "a calculated one from the Alexandria database"}, "values": {"is_altermagnet": false, "largest_spin_moment_within_a_sphere_μB": 0.32}, "ground_state": {"method": "r²SCAN", "program": "dft", "energy_above_hull_meV_per_atom": 46, "magnetic_order": "antiferromagnetic"}, "notes_on_the_results": {"notes": ["It isn't an altermagnet, since a translation takes one spin's atoms to the other's, which makes the two spins' bands the same at every k-point. None of the orders that were searched is one.", "The remaining notes are on the crystal's structure and ground state.", "At its size, the gap in r²SCAN is typically 20 to 40% too narrow, by our tests, and can be under half the real one."]}}